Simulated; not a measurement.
{"formula": "Pt9Zn2Ga", "space_group": "P4/mmm", "property": "electric field gradients and quadrupole couplings", "method": {"name": "r²SCAN", "program": "dft", "known_error": "These runs use's own PAW data, which differ from the ground state's."}, "notes": ["The gradients are for atoms at rest. Vzz is the tensor's principal value of largest size. A coupling is the size of eQVzz/h, for the isotope's tabulated quadrupole moment Q (Stone, IAEA, INDC(NDS)-0833, 2021). A site's number counts its element's sites in the structure's order.", "Spin–orbit coupling is left out, which can move the gradients at and beside Pt. In our tests it moved some heavy elements' by next to nothing, and Bi's in Bi₂Se₃ by over half."], "caution": "Some of these results are doubtful; see the notes after them.", "structure": {"cell": {"a": 3.9, "c": 11.699}, "sites": [["Pt", "1a", 0, 0, 0], ["Pt", "2e", 0, 0.5, 0.5], ["Pt", "2g", 0, 0, 0.3335], ["Pt", "4i", 0, 0.5, 0.1669], ["Zn", "2h", 0.5, 0.5, 0.3346], ["Ga", "1c", 0.5, 0.5, 0]], "relaxed_in": "r²SCAN", "starting_structure": "a calculated one from the Alexandria database"}, "values": {"sites": {"Pt1": {"Vzz_1e21_V_per_m2": -12.2, "asymmetry": 0.0, "Vzz_axis": "along c"}, "Pt2": {"Vzz_1e21_V_per_m2": -7.63, "asymmetry": 0.09, "Vzz_axis": "at right angles to c"}, "Pt3": {"Vzz_1e21_V_per_m2": -8.09, "asymmetry": 0.0, "Vzz_axis": "along c"}, "Pt4": {"Vzz_1e21_V_per_m2": -10.6, "asymmetry": 0.06, "Vzz_axis": "at right angles to c"}, "Zn": {"Vzz_1e21_V_per_m2": 0.13, "asymmetry": 0.0, "isotope": "67Zn", "quadrupole_coupling_size_MHz": 0.377, "highest_NQR_line_MHz": 0.113}, "Ga": {"Vzz_1e21_V_per_m2": -0.18, "asymmetry": 0.0, "isotope": "69Ga", "quadrupole_coupling_size_MHz": 0.763, "highest_NQR_line_MHz": 0.381}}}, "ground_state": {"method": "r²SCAN", "program": "dft", "energy_above_hull_meV_per_atom": 11, "magnetic_order": "none"}, "notes_on_the_results": {"notes": ["By Löwdin's projections in the DFT code, Pt1's d orbitals hold 8.96 electrons, and dxy + dx²−y² − (dxz + dyz)/2 − dz² is +0.05, with z along the axis of Vzz; Pt3's d orbitals hold 9.04 electrons, and dxy + dx²−y² − (dxz + dyz)/2 − dz² is +0.12, with z along the axis of Vzz; Pt4's d orbitals hold 9.00 electrons, and dxy + dx²−y² − (dxz + dyz)/2 − dz² is +0.09, with z along the axis of Vzz. These counts move charge from anions to cations, so they compare only between sites with like neighbours, and to about 0.03 electron. A positive imbalance makes Vzz more positive, but uneven p orbitals, which aren't counted, often outweigh it.", "The gradient at Pt1, Pt2, Pt3 and Pt4 is what is left of large parts that cancel.", "At Zn and Ga, a coarser mesh of k-points may change the gradient by up to a quarter, or by 0.04 × 10²¹ V/m² where it is small.", "We haven't compared a gradient at Pt1, Pt2, Pt3 and Pt4 with measurement, so the known error doesn't cover it."]}, "run_times": {"this_property": ["r²SCAN single point with electric field gradients (12 atoms, 1,024 k-points): 76 s on 4 vCPUs (Intel Xeon).", "r²SCAN single point with electric field gradients on a coarser k-mesh as a check (12 atoms, 486 k-points): 17 s on 4 vCPUs (Intel Xeon).", "r²SCAN single point (12 atoms, 486 k-points): 40 s on 4 vCPUs (AMD EPYC).", "Together these used 8.9 vCPU-minutes."]}}